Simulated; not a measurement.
{"formula": "MgSn2Br6", "space_group": "C2/m", "property": "Mössbauer parameters", "of": {"nucleus": "119Sn"}, "method": {"name": "r²SCAN+rVV10", "program": "dft", "known_error": "In our tests its isomer shifts missed 27 measured ones by 0.12 mm/s on average, and its splittings were typically a quarter off, and too large for tin(II)."}, "notes": ["The parameters are for atoms at rest. Velocities are for the γ ray of 23.87 keV. The splitting has the sign of eQVzz, for the excited level's tabulated quadrupole moment Q of −132 mb (Stone, IAEA, INDC(NDS)-0833, 2021).", "The isomer shift is against CaSnO₃ or SnO₂, from the density at the nucleus by a straight line that is fitted to the measured shifts of 27 sites. How well it ranks similar crystals hasn't been tested.", "Spin–orbit coupling is left out, which can move the gradients at and beside Sn. In our tests it moved some heavy elements' by next to nothing, and Bi's in Bi₂Se₃ by over half.", "Where the asymmetry is near 1, the signs and Vzz's axis say little.", "The remaining notes are on the crystal's structure and ground state.", "The gap of a halide in r²SCAN+rVV10 is typically 25 to 35% too narrow, by our tests."], "caution": "The crystal's structure or ground state is in some doubt; see the notes after the results.", "values": {"sites": {"Sn": {"isomer_shift_mm_per_s": 3.96, "quadrupole_splitting_mm_per_s": 0.48, "Vzz_1e21_V_per_m2": -5.21, "asymmetry": 0.81, "Vzz_axis": "at 54° to its shortest bond (to Br)"}}}, "structure": {"cell": {"a": 14.892, "b": 4.075, "c": 8.73, "beta": 88.87}, "sites": [["Mg", "2a", 0, 0, 0], ["Sn", "4i", 0.3816, 0, 0.6287], ["Br", "4i", -0.0347, 0, 0.2946], ["Br", "4i", 0.2472, 0, 0.3173], ["Br", "4i", 0.3807, 0, 0.9536]], "relaxed_in": "r²SCAN+rVV10", "starting_structure": "a calculated one from the Alexandria database"}, "ground_state": {"method": "r²SCAN+rVV10", "program": "dft", "energy_above_hull_meV_per_atom": 16, "magnetic_order": "none"}, "notes_on_the_results": {"notes": ["By Löwdin's projections, Sn's valence shell holds 1.94 s and 1.50 p electrons, of which the p orbital along the axis of Vzz holds 0.53 electrons, and the two across it 0.49 each on average. These counts move charge from anions to cations, so they compare only between sites with like neighbours, and to about 0.03 electron. In our tests an imbalance of under 0.2 electron followed the gradient poorly. In a few test crystals an s electron was worth about +3.6 mm/s of shift, and a p electron −0.4.", "The remaining notes are on the crystal's structure and ground state.", "The crystal's relaxation moved far from the starting structure."]}, "run_times": {"this_property": ["r²SCAN+rVV10 single point with electric field gradients (9 atoms, 162 k-points): 9 s on 16 vCPUs (Intel Xeon).", "r²SCAN+rVV10 single point (9 atoms, 162 k-points): 11 s on 16 vCPUs (Intel Xeon).", "Together these used 5.3 vCPU-minutes."]}}